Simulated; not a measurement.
{"material": "Pm-3n Nb₃Au(100) on P4₂/mnm RuO₂(100)", "family": "joints between two conductors", "design": {"substrate": "RuO2", "film": "Nb3Au", "fit": 1}, "method": "One abrupt interface between two stoichiometric slabs in vacuum, at 0 K, with the film strained to the substrate. Indices are on the axes of each space group's standard setting. Each crystal was relaxed beforehand in r²SCAN+rVV10 in VASP. The learned potential PET-MAD ranked its faces and endings, and with D3 chose the arrangement, and but for magnetic metals and some other magnets set the film's thinning and inner displacements and each slab's far face, which DFT holds as they are. r²SCAN+rVV10 in our DFT code (PAW, 480 eV, dipole correction) relaxed up to 6 Å on each side of the interface, and the same atoms of each slab alone, for up to three pairs of endings. The values are those of the pair with the highest work of separation less the cost of its two cuts, which is the potential's less what the bare slabs gain in DFT.", "check_against_measurements": {"summary": "The works were compared with published values for 30 pairs. The 6 pairs of solid elements, whose values rest on estimated surface energies, were 0.27 J/m² off (root mean square), but the 24 of a metal on a carbide, nitride or boride, mostly measured as liquid drops and then raised by 28% (the median by which the solid metals' calculated surface energies exceed their liquids' measured surface tensions), were 1.3 J/m² too high on average, and their differences hardly beat predicting none (1.15 against 1.26 J/m²). The work functions of 41 faces, nearly all of elements, were 0.31 eV off, and 0.11 eV too low on average. Works between other compounds, and the distance, are unchecked. About a fifth of the library was added after this comparison: most of its magnets, ordered alloys and semimetals, every crystal of over 24 atoms, and those with Pr, Nd or a noble gas.", "properties": {"work of separation": {"bar": "missed, with an error in a change of 1.18 J/m², against a bar of 0.45 and 1.44 for predicting no change", "least_change_taken_as_resolved": "1.45 J/m²"}, "contact potential": {"bar": "missed, with an error in a change of 0.41 eV, against a bar of 0.30 and 0.82 for predicting no change", "least_change_taken_as_resolved": "0.45 eV"}}}, "warnings": ["Nothing tests how far the two crystals would react in time, or whether this interface could be grown. Other faces, endings or oxygen contents can give very different values."], "caution": "Some of these results are doubtful; see the notes after them.", "substrate": {"formula": "RuO2", "space_group": "P4_2/mnm", "lattice_lengths_A": [4.469, 4.469, 3.11], "face": "(100)", "cells_in_the_ending": 1, "outer_planes_before_relaxing": "O, Ru at 0.9 Å, O at 1.7 Å, O at 2.2 Å", "on_the_relaxed_bare_face": "each element's outermost atom lies at a depth of 0.0 Å for O and 0.9 Å for Ru", "bare_work_function_eV": 5.8}, "film": {"formula": "Nb3Au", "space_group": "Pm-3n", "lattice_lengths_A": [5.203, 5.203, 5.203], "face": "(100)", "cells_in_the_ending": 1, "outer_planes_before_relaxing": "Nb, Nb₂Au at 1.3 Å, Nb at 2.6 Å", "on_the_relaxed_bare_face": "each element's outermost atom lies at a depth of 0.0 Å for Nb and 1.0 Å for Au", "note": "The lattice lengths are the unstrained crystal's, and the bare levels the strained film's.", "bare_work_function_eV": 3.87}, "fit": "3 cells of Nb₃Au(100) on 6 of RuO₂(100), with [010] along [01-1], in 83.4 Å² and 168 atoms; the film is strained by +4.7% and −2.0% in the plane and −0.5% along its normal", "values": {"work_of_separation_J_per_m2": 5.47, "shortest_distance_across_A": 1.97, "contact_potential_eV": -1.93}, "standard_errors": {}, "definitions": {"work_of_separation_J_per_m2": "The energy to part the interface into two relaxed slabs, with the film still strained.", "shortest_distance_across_A": "The shortest distance between an atom of the substrate and one of the film.", "contact_potential_eV": "The film's work function less the substrate's, on the bare faces that join."}, "search": ["the learned potential PET-MAD, with D3's dispersion, relaxed 32 placings of 2 pairs of endings, and has a work of separation of 5.53 J/m² for this one", "RuO₂ ends, before relaxing and in one cell of its face, in O, Ru at 0.9 Å, O at 1.7 Å, O at 2.2 Å", "Nb₃Au ends, before relaxing and in one cell of its face, in Nb, Nb₂Au at 1.3 Å, Nb at 2.6 Å"], "other_endings": [], "bonding": "shortest distance across 1.97 Å (Nb–O, the film's atom first); contacts within 1.17 times their covalent radii and 0.7 Å of both atoms' shortest: Nb–O 26.4 per nm² at 1.97–2.48 Å, Nb–Ru 9.6 per nm² at 2.45–2.83 Å, Au–Ru 4.8 per nm² at 2.74–3.19 Å", "structure": {"cell_A": [[3.11, 4.469, 0.0], [-12.441, 8.937, 0.0], [0.0, 0.0, 38.4]], "symbols": "O Ru O O Ru O O Ru O O Ru O O Ru O O Ru O O Ru O O Ru O O Ru O O Ru O O Ru O O Ru O O Ru O O Ru O O Ru O O Ru O O Ru O O Ru O O Ru O O Ru O O Ru O O Ru O O Ru O O Ru O O Ru O O Ru O O Ru O O Ru O O Ru O O Ru O O Ru O O Ru O O Ru O O Ru O O Ru O O Ru O Nb Nb Au Nb Nb Nb Au Nb Nb Nb Au Nb Nb Nb Au Nb Nb Nb Au Nb Nb Nb Au Nb Nb Nb Au Nb Nb Nb Au Nb Nb Nb Au Nb Nb Nb Au Nb Nb Nb Au Nb Nb Nb Au Nb Nb Nb Au Nb Nb Nb Au Nb Nb Nb Au Nb", "substrate_atoms": 108, "positions_from_the_learned_potential_A": [[-9.33, 10.53, 6.72], [-7.78, 11.09, 7.65], [-9.33, 12.07, 8.49], [-7.78, 9.81, 9.02], [-9.33, 8.94, 9.89], [-10.89, 8.07, 10.76], [-9.33, 10.31, 11.27], [-7.78, 11.17, 12.13], [-9.33, 12.04, 13.0], [-7.78, 9.81, 13.5], [-9.34, 8.94, 14.37], [-10.9, 8.07, 15.24], [-9.35, 10.28, 15.8], [-7.78, 11.2, 16.61], [-9.34, 12.03, 17.52], [-7.74, 9.78, 18.11], [-9.35, 8.76, 19.05], [-7.86, 12.07, 19.75], [-6.22, 6.06, 6.72], [-4.67, 6.63, 7.65], [-6.22, 7.6, 8.49], [-4.67, 5.34, 9.02], [-6.22, 4.47, 9.89], [-4.66, 8.07, 10.76], [-6.22, 5.84, 11.27], [-4.67, 6.7, 12.13], [-6.22, 7.57, 13.0], [-4.67, 5.34, 13.5], [-6.21, 4.49, 14.36], [-4.64, 8.09, 15.21], [-6.16, 5.86, 15.74], [-4.6, 6.77, 16.58], [-6.18, 7.63, 17.33], [-4.48, 5.7, 18.32], [-6.02, 4.84, 19.16], [-4.42, 7.92, 19.9], [-6.22, 10.53, 6.72], [-7.78, 6.63, 7.65], [-9.33, 7.6, 8.49], [-4.67, 9.81, 9.02], [-6.22, 8.94, 9.89], [-7.78, 8.07, 10.76], [-6.22, 10.31, 11.27], [-7.78, 6.7, 12.13], [-9.33, 7.57, 13.0], [-4.67, 9.81, 13.5], [-6.22, 8.94, 14.37], [-7.79, 8.07, 15.21], [-6.23, 10.29, 15.77], [-7.75, 6.73, 16.6], [-9.33, 7.55, 17.45], [-7.6, 5.46, 18.08], [-5.88, 8.84, 18.8], [-7.52, 7.9, 19.69], [-3.11, 6.06, 6.72], [-1.56, 6.63, 7.65], [-3.11, 7.6, 8.49], [-1.55, 5.34, 9.02], [-3.11, 4.47, 9.89], [-4.66, 3.6, 10.76], [-3.11, 5.84, 11.27], [-1.56, 6.7, 12.13], [-3.11, 7.57, 13.0], [-1.56, 5.34, 13.5], [-3.11, 4.47, 14.35], [-4.67, 3.6, 15.19], [-3.13, 5.82, 15.72], [-1.6, 6.74, 16.54], [-3.0, 7.69, 17.7], [-1.92, 5.44, 18.12], [-3.29, 4.16, 19.01], [-0.78, 6.8, 19.72], [-0.0, 1.59, 6.72], [-10.89, 11.09, 7.65], [0.0, 3.13, 8.49], [-10.89, 9.81, 9.02], [0.0, 0.01, 9.89], [1.56, 3.6, 10.76], [0.0, 1.37, 11.27], [1.56, 2.23, 12.13], [-0.0, 3.1, 13.0], [-10.89, 9.81, 13.5], [-9.33, 13.4, 14.38], [1.56, 3.59, 15.25], [-0.01, 1.36, 15.8], [1.54, 2.26, 16.67], [-0.01, 3.41, 17.53], [-11.0, 9.82, 18.37], [-9.44, 13.17, 19.17], [1.81, 2.83, 20.44], [-0.0, 6.06, 6.72], [-1.56, 2.16, 7.65], [-3.11, 3.13, 8.49], [1.56, 5.34, 9.02], [0.0, 4.47, 9.89], [-1.55, 3.6, 10.76], [0.0, 5.84, 11.27], [-1.56, 2.23, 12.13], [-3.11, 3.1, 13.0], [1.56, 5.34, 13.5], [0.01, 4.47, 14.37], [-1.56, 3.6, 15.18], [-0.01, 5.82, 15.75], [-1.58, 2.29, 16.56], [-3.15, 3.12, 17.32], [-1.44, 1.17, 18.31], [-0.13, 4.96, 18.91], [-1.49, 3.5, 19.57], [-4.55, 9.2, 31.57], [-6.04, 7.07, 31.58], [-4.78, 4.41, 31.68], [-3.23, 6.65, 30.57], [-5.84, 5.18, 29.17], [-3.74, 3.64, 29.17], [-5.3, 8.13, 29.1], [-3.23, 6.65, 27.89], [-4.54, 9.26, 26.59], [-6.07, 7.02, 26.59], [-4.79, 4.41, 26.59], [-3.2, 6.65, 25.31], [-5.83, 5.21, 23.97], [-3.76, 3.66, 24.02], [-5.29, 8.1, 23.93], [-3.05, 6.85, 22.66], [-4.49, 9.34, 21.43], [-6.25, 7.22, 21.07], [-4.59, 4.81, 21.46], [-2.88, 6.62, 19.53], [-0.41, 6.22, 31.57], [-1.9, 4.1, 31.58], [-0.63, 1.43, 31.68], [0.92, 3.67, 30.57], [-1.69, 2.2, 29.17], [0.41, 0.66, 29.17], [-1.16, 5.15, 29.1], [0.92, 3.67, 27.89], [-0.39, 6.28, 26.59], [-1.92, 4.04, 26.59], [-0.64, 1.43, 26.59], [0.91, 3.67, 25.29], [-1.62, 2.26, 24.03], [0.41, 0.73, 24.04], [-1.13, 5.14, 24.04], [0.83, 3.55, 22.36], [-0.45, 6.32, 21.61], [-1.85, 4.07, 21.44], [-0.75, 1.29, 21.54], [0.25, 2.35, 19.19], [-8.7, 12.18, 31.57], [-10.19, 10.05, 31.58], [-8.93, 7.38, 31.68], [-7.37, 9.62, 30.57], [-9.98, 8.16, 29.17], [-7.89, 6.62, 29.17], [-9.45, 11.11, 29.1], [-7.38, 9.62, 27.89], [-8.69, 12.24, 26.59], [-10.22, 10.0, 26.59], [-8.93, 7.39, 26.59], [-7.37, 9.63, 25.33], [-9.99, 8.19, 24.12], [-7.85, 6.64, 24.08], [-9.49, 11.12, 24.06], [-7.41, 9.62, 22.76], [-8.76, 12.24, 21.63], [-10.18, 9.95, 21.5], [-8.99, 7.35, 21.74], [-7.49, 10.09, 20.09]], "relaxed_positions_A": [[-9.33, 10.53, 6.72], [-7.78, 11.09, 7.65], [-9.33, 12.07, 8.49], [-7.78, 9.81, 9.02], [-9.33, 8.94, 9.89], [-10.89, 8.07, 10.76], [-9.33, 10.31, 11.27], [-7.78, 11.17, 12.13], [-9.33, 12.04, 13.0], [-7.78, 9.81, 13.5], [-9.34, 8.93, 14.38], [-10.9, 8.05, 15.24], [-9.36, 10.28, 15.77], [-7.8, 11.18, 16.6], [-9.37, 12.02, 17.5], [-7.79, 9.79, 18.12], [-9.39, 8.79, 19.05], [-7.94, 12.09, 19.76], [-6.22, 6.06, 6.72], [-4.67, 6.63, 7.65], [-6.22, 7.6, 8.49], [-4.67, 5.34, 9.02], [-6.22, 4.47, 9.89], [-4.66, 8.07, 10.76], [-6.22, 5.84, 11.27], [-4.67, 6.7, 12.13], [-6.22, 7.57, 13.0], [-4.67, 5.34, 13.5], [-6.22, 4.48, 14.36], [-4.66, 8.09, 15.22], [-6.18, 5.84, 15.74], [-4.62, 6.76, 16.56], [-6.21, 7.56, 17.34], [-4.45, 5.7, 18.34], [-6.0, 4.9, 19.18], [-4.42, 7.99, 19.81], [-6.22, 10.53, 6.72], [-7.78, 6.63, 7.65], [-9.33, 7.6, 8.49], [-4.67, 9.81, 9.02], [-6.22, 8.94, 9.89], [-7.78, 8.07, 10.76], [-6.22, 10.31, 11.27], [-7.78, 6.7, 12.13], [-9.33, 7.57, 13.0], [-4.67, 9.81, 13.5], [-6.23, 8.93, 14.37], [-7.8, 8.04, 15.21], [-6.24, 10.27, 15.77], [-7.78, 6.71, 16.6], [-9.38, 7.55, 17.47], [-7.63, 5.45, 18.08], [-5.94, 8.82, 18.75], [-7.56, 7.94, 19.7], [-3.11, 6.06, 6.72], [-1.56, 6.63, 7.65], [-3.11, 7.6, 8.49], [-1.55, 5.34, 9.02], [-3.11, 4.47, 9.89], [-4.66, 3.6, 10.76], [-3.11, 5.84, 11.27], [-1.56, 6.7, 12.13], [-3.11, 7.57, 13.0], [-1.56, 5.34, 13.5], [-3.11, 4.47, 14.35], [-4.66, 3.61, 15.2], [-3.12, 5.83, 15.72], [-1.57, 6.74, 16.53], [-3.01, 7.65, 17.67], [-1.88, 5.42, 18.13], [-3.23, 4.15, 19.01], [-0.79, 6.81, 19.73], [-0.0, 1.59, 6.72], [-10.89, 11.09, 7.65], [0.0, 3.13, 8.49], [-10.89, 9.81, 9.02], [0.0, 0.01, 9.89], [1.56, 3.6, 10.76], [0.0, 1.37, 11.27], [1.56, 2.23, 12.13], [0.0, 3.1, 13.0], [-10.89, 9.81, 13.5], [-9.33, 13.4, 14.37], [1.57, 3.6, 15.24], [0.01, 1.37, 15.77], [1.55, 2.27, 16.6], [0.0, 3.28, 17.6], [-11.1, 9.9, 18.35], [-9.54, 13.19, 19.15], [1.86, 2.82, 20.57], [-0.0, 6.06, 6.72], [-1.56, 2.16, 7.65], [-3.11, 3.13, 8.49], [1.56, 5.34, 9.02], [0.0, 4.47, 9.89], [-1.55, 3.6, 10.76], [0.0, 5.84, 11.27], [-1.56, 2.23, 12.13], [-3.11, 3.1, 13.0], [1.56, 5.34, 13.5], [0.01, 4.46, 14.36], [-1.56, 3.6, 15.2], [0.01, 5.83, 15.73], [-1.56, 2.28, 16.54], [-3.13, 3.13, 17.32], [-1.5, 1.13, 18.21], [-0.08, 4.93, 18.9], [-1.48, 3.38, 19.63], [-4.49, 9.22, 31.63], [-5.97, 7.1, 31.63], [-4.71, 4.43, 31.74], [-3.16, 6.67, 30.62], [-5.77, 5.2, 29.23], [-3.67, 3.66, 29.23], [-5.23, 8.15, 29.16], [-3.16, 6.67, 27.95], [-4.47, 9.28, 26.64], [-6.0, 7.04, 26.64], [-4.72, 4.43, 26.65], [-3.14, 6.67, 25.39], [-5.71, 5.23, 24.02], [-3.73, 3.64, 24.01], [-5.24, 8.11, 24.0], [-3.01, 6.83, 22.71], [-4.3, 9.27, 21.47], [-6.22, 7.25, 20.98], [-4.49, 4.83, 21.47], [-2.9, 6.65, 19.51], [-0.34, 6.24, 31.63], [-1.83, 4.12, 31.63], [-0.56, 1.45, 31.74], [0.99, 3.69, 30.62], [-1.62, 2.22, 29.23], [0.48, 0.69, 29.23], [-1.09, 5.17, 29.16], [0.99, 3.69, 27.95], [-0.32, 6.3, 26.64], [-1.85, 4.06, 26.64], [-0.57, 1.45, 26.65], [1.0, 3.72, 25.36], [-1.6, 2.25, 24.1], [0.46, 0.75, 24.08], [-1.09, 5.14, 24.1], [0.85, 3.56, 22.49], [-0.41, 6.33, 21.61], [-1.74, 4.05, 21.48], [-0.74, 1.28, 21.61], [0.3, 2.38, 19.37], [-8.63, 12.2, 31.63], [-10.12, 10.07, 31.63], [-8.86, 7.41, 31.74], [-7.3, 9.65, 30.62], [-9.91, 8.18, 29.23], [-7.82, 6.64, 29.23], [-9.38, 11.13, 29.16], [-7.31, 9.65, 27.95], [-8.62, 12.26, 26.64], [-10.15, 10.02, 26.64], [-8.86, 7.41, 26.65], [-7.29, 9.65, 25.4], [-9.95, 8.2, 24.17], [-7.78, 6.61, 24.13], [-9.41, 11.13, 24.11], [-7.38, 9.54, 22.81], [-8.68, 12.29, 21.68], [-10.05, 9.92, 21.56], [-8.96, 7.23, 21.8], [-7.51, 10.14, 20.09]], "largest_force_eV_per_A": 0.063}, "notes_on_the_results": {"warnings": ["The joined cell has rearranged, moving an atom of O in RuO₂ by 1.5 Å and an atom of Nb in Nb₃Au by 1.7 Å, and another search could end elsewhere.", "The crystals have begun to react or mix, and the values include that. These atoms have lost at least half of their shortest bonds to their own crystal, and are bonded to the other: 1 O of RuO₂ (from Ru to Nb) and 1 Nb of Nb₃Au (from Nb to O)."]}, "run_times": ["structure search with the learned potential PET-MAD and D3 (168 atoms): 688 s on 16 vCPUs (AMD EPYC).", "r²SCAN+rVV10 relaxation of a slab in our DFT code, 3 runs (60 to 168 atoms): 141 to 1,110 s each on 16 vCPUs (AMD EPYC).", "r²SCAN+rVV10 single point of a slab in our DFT code, 3 runs (60 to 168 atoms): 62 to 264 s each on 16 vCPUs (AMD EPYC)."]}